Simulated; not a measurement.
{"material": "amorphous Ti₈₅Hf₁₅ oxide", "nominal_atomic_percent": {"Hf": 5.0, "O": 66.67, "Ti": 28.33}, "how_its_cells_were_made": "The learned potential PET-MAD-S 1.6 cooled 6 melts of about 99 atoms (starting temperature 2700 to 3600 K) at 59 to 79 K/ps, with its pressure corrected to DFT's, to 45% of their starting temperature, and then to 300 K in a few ps. VASP, in r²SCAN+rVV10 without spin, then relaxed each glass's atoms and volume at 0 K. Springs kept the hot anions from pairing. So fast a quench leaves more disorder than a real glass has, and the composition may really crystallise or unmix.", "cell": "Number 4 of 6. One cell's values scatter about the glass's.", "atoms_in_the_cell": {"Hf": 5, "O": 66, "Ti": 28}, "structure": {"method": "A learned potential's quench, last relaxed in r²SCAN+rVV10 by our DFT code.", "cubic_cell_side_angstrom": 10.445, "positions_angstrom": {"Hf": [[1.12, 10.33, 8.83], [8.51, 6.3, 4.86], [7.22, 3.74, 0.82], [1.67, 5.57, 9.88], [6.83, 6.73, 2.02]], "O": [[8.13, 2.89, 2.61], [10.19, 9.66, 1.85], [9.94, 5.29, 3.48], [0.43, 2.79, 2.66], [7.86, 4.25, 7.76], [7.61, 0.13, 3.76], [3.08, 1.75, 0.14], [5.58, 1.98, 9.1], [9.83, 9.33, 4.19], [5.18, 5.29, 1.62], [9.29, 7.34, 6.37], [1.32, 6.96, 6.11], [5.12, 6.18, 8.3], [4.62, 4.16, 4.23], [8.08, 6.88, 9.0], [2.3, 5.45, 3.83], [0.28, 6.61, 0.83], [3.25, 0.29, 8.17], [6.79, 5.68, 3.8], [8.28, 7.62, 3.33], [1.21, 7.66, 3.42], [3.23, 6.97, 9.95], [9.2, 1.42, 8.04], [5.78, 2.58, 1.53], [6.01, 8.6, 2.42], [3.03, 9.06, 2.46], [7.14, 10.09, 9.15], [2.34, 5.39, 1.42], [4.75, 8.69, 7.8], [5.86, 7.37, 0.18], [3.49, 2.98, 7.26], [10.23, 3.7, 7.66], [0.37, 9.79, 6.92], [5.09, 0.89, 6.5], [6.36, 4.74, 9.74], [8.14, 8.23, 0.91], [8.09, 5.44, 1.24], [5.44, 4.25, 6.53], [7.3, 0.14, 1.35], [8.17, 10.03, 6.26], [2.27, 9.63, 10.39], [4.77, 0.36, 2.66], [2.9, 3.04, 2.44], [3.11, 8.89, 5.16], [1.13, 0.48, 4.5], [1.88, 0.77, 2.2], [3.63, 4.46, 9.55], [4.49, 7.0, 3.9], [1.25, 3.22, 5.26], [6.86, 6.35, 6.21], [3.78, 6.1, 6.11], [0.23, 6.53, 8.78], [1.33, 1.9, 8.23], [0.78, 3.73, 10.35], [10.06, 8.94, 9.25], [3.47, 1.82, 4.79], [2.03, 4.98, 7.77], [2.07, 8.54, 8.14], [0.36, 1.24, 10.42], [8.27, 2.54, 10.02], [5.56, 9.4, 5.15], [6.2, 2.0, 4.45], [4.74, 9.76, 0.05], [9.35, 1.91, 5.14], [8.62, 4.27, 5.25], [7.16, 1.92, 6.86]], "Ti": [[1.51, 3.36, 7.04], [1.04, 9.59, 3.1], [8.67, 3.06, 6.67], [6.38, 1.31, 2.62], [3.95, 4.92, 7.6], [3.82, 1.92, 8.87], [3.62, 4.66, 2.7], [7.32, 1.36, 8.69], [9.82, 0.07, 5.56], [0.27, 7.78, 7.34], [2.61, 7.04, 4.93], [10.07, 2.55, 9.25], [3.52, 8.64, 9.25], [6.57, 9.26, 0.24], [9.42, 3.32, 3.72], [4.64, 8.88, 3.55], [4.11, 9.73, 6.55], [4.9, 2.63, 5.59], [0.92, 6.08, 2.57], [5.44, 5.68, 5.1], [1.46, 2.35, 1.08], [4.87, 5.81, 10.24], [8.52, 9.35, 2.63], [9.46, 7.46, 10.07], [1.94, 2.06, 3.95], [6.78, 0.38, 5.49], [6.99, 5.78, 8.1], [3.43, 0.01, 1.28]]}}, "density": {"method": "The volume that VASP's r²SCAN+rVV10 gave after the learned potential's quench.", "known_error": "It was 4% from the measured density (root mean square) in 45 oxide glasses and dense films.", "g_per_cm3": 4.79}, "thermal_conductivity": {"method": "Calculated by the harmonic theory of Allen and Feldman, in r²SCAN+rVV10 without spin, by our plane-wave PAW DFT code. That relaxed the cell's atoms again at its volume, to 0.003 eV/Å, and found its force constants by perturbation theory, at 500 eV and Γ. They were interpolated to 4×4×4 wavevectors, with the long-ranged forces of the Born charges. A mode's diffusivity sums its couplings to the others by the heat flux, and we gave that sum's delta function a Gaussian's standard deviation of 1.3 meV, which is four spacings of the lower half of the modes. The modes have Bose–Einstein statistics, and the structure is frozen at every temperature. Anharmonicity, the long free paths of sound waves, any electrons' heat and a film's interfaces are left out.", "known_error": "It usually reads low, and it failed its check on films. For about 55 bulk oxide glasses at room temperature, it gave a median 0.8 of the measured value, and 0.65 to 1.1 for eight in ten. About a quarter of those were measured as diffusivities, which we multiplied by our own heat capacities. For 19 oxide and nitride films the median was 0.8 too, but that range was 0.5 to 1.6, and it predicted the changes between one laboratory's films no better than assuming none. In–Zn and In–Ga–Zn oxides read 0.45 to 0.75, and no oxide of Hf or Zr could be checked. Other temperatures are nearly unchecked, and the cold values can be much lower still, as Si₃N₄'s was at 100 K.", "at_300_k_w_per_m_k": 1.06, "along_x_y_and_z_at_300_k_w_per_m_k": [1.09, 0.95, 1.14], "by_temperature_w_per_m_k": {"100 K": 0.455, "150 K": 0.681, "200 K": 0.851, "250 K": 0.973, "300 K": 1.06, "400 K": 1.17, "500 K": 1.23, "600 K": 1.27}}, "dielectric_response": {"method": "Perturbation theory in r²SCAN+rVV10 by our DFT code, on a shifted 2×2×2 mesh, with the ions' part from the harmonic modes at Γ. One soft mode can dominate that part in a cell.", "known_error": "These weren't themselves checked against measurements. In 356 oxide cells both constants were a median 2% above those of a method in VASP, whose static constant erred by about 25% against measured oxides. That one was 1.6 to 1.8 times too high for five of nine films with much La or Zr, and only 0.4 to 0.6 of the four highest measured constants, those of Nb₂O₅, SrTa₂O₆, LaLuO₃ and a bismuth borate.", "electronic_dielectric_constant": 5.39, "static_dielectric_constant": 27.1, "mean_born_charges_e": {"Hf": 5.44, "O": -2.64, "Ti": 5.26}}, "run_times": ["r²SCAN+rVV10 relaxation, perturbation theory with a field and Allen–Feldman sums in our DFT code (99 atoms): 522 s on 16 vCPUs (AMD EPYC)."]}